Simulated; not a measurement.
{"material": "amorphous Al₀.₈Zr₀.₂O₁.₆ on 4H-SiC", "family": "amorphous insulators on GaN and silicon carbide", "design": {"channel": "4H-SiC", "host": "Al", "guest": "Zr", "share": 0.2, "nitrogen": 0}, "what": "one periodic stack of amorphous Al₀.₈Zr₀.₂O₁.₆ and 4H-SiC(0001), with two interfaces", "formula": "Al32Zr8C120H24O76Si120", "method": "Quenched from the melt with the learned potential PET-MAD, and partly relaxed in r²SCAN with the channel's inner planes held. The barriers use this stack's line-up, HSE06 edges for the channel, and dielectric-dependent PBE0 edges for the vibrating glass. The channel is two mirrored halves, whose backs are capped with hydrogen and face each other across a gap.", "check_against_measurements": {"summary": "Barriers for holes were compared with 18 photoemission values from three groups, mostly of simple oxides on GaN. A change of insulator within one group's values was 0.63 eV off, against 1.03 eV for predicting no change, but among the metal oxides alone it was hardly better than predicting no change. Barriers for electrons failed the same check (1.6 eV off, no better than no change), and oxynitrides, the interface's own dipole and the other properties are unchecked.", "properties": {"barrier for holes": {"bar": "missed, with an error in a change of 0.63 eV, where 0.5 was allowed and predicting no change gives 1.03", "least_change_taken_as_resolved": "0.65 eV"}}, "failed": {"barrier for electrons": "an error in a change of 1.63 eV, against a bar of 0.50 and 1.60 for predicting no change"}}, "caveats": ["The hybrid's gaps of these glasses can miss those of real films by about 2 eV either way. Silica's is 9.9 eV against a measured 8.9 (Afanas'ev and Stesmans, 2000), and MgO's barriers on GaN are 2.3 eV for holes and 0.1 for electrons, against a measured 1.2 and 2.8 (Supardan and colleagues, 2019)."], "caution": "Some of these results are doubtful; see the notes after them.", "against_photoemission": "This very pair wasn't compared. In the check's Al₂O₃ on 4H-SiC, the insulator's conduction edge over the channel's valence edge is 0.82 eV below one group's measured value, and the barrier for holes is 0.71 eV above one group's measured value. This design may miss by another amount.", "quench_ps": 13.8, "barriers_ev": {"electrons": 1.489, "holes": 2.287}, "r2scan_gap_at_one_k_point_ev": 2.785, "largest_force_left_ev_angstrom": 0.075, "structure_from_learned_potential": {"lattice_angstrom": [[9.228, 5.328, 0.0], [-9.228, 5.328, 0.0], [0.0, 0.0, 44.822]], "sites_fractional": [["Si", 0.0003, 0.5011, 0.6126], ["Si", 0.1674, 0.8374, 0.6098], ["Si", 0.9984, 0.9979, 0.6103], ["Si", 0.1675, 0.3315, 0.6135], ["Si", 0.3314, 0.6664, 0.6127], ["Si", 0.3334, 0.1678, 0.6103], ["Si", 0.4981, 0.4968, 0.6123], ["Si", 0.6706, 0.8297, 0.6123], ["Si", 0.5056, 0.0015, 0.61], ["Si", 0.6667, 0.3346, 0.61], ["Si", 0.8356, 0.6668, 0.6108], ["Si", 0.8335, 0.1652, 0.6118], ["C", 0.1668, 0.6684, 0.598], ["C", 0.3374, 0.0016, 0.5971], ["C", 0.166, 0.1657, 0.597], ["C", 0.3327, 0.501, 0.5986], ["C", 0.5026, 0.8316, 0.5984], ["C", 0.4989, 0.3327, 0.5969], ["C", 0.6666, 0.6641, 0.5981], ["C", 0.8322, 0.9977, 0.5973], ["C", 0.6682, 0.1675, 0.597], ["C", 0.8352, 0.5009, 0.597], ["C", 0.0005, 0.8326, 0.5964], ["C", 0.0009, 0.3336, 0.599], ["Si", 0.1664, 0.6665, 0.5554], ["Si", 0.3342, 0.0005, 0.5548], ["Si", 0.1664, 0.167, 0.5552], ["Si", 0.333, 0.5003, 0.556], ["Si", 0.5006, 0.8325, 0.5555], ["Si", 0.4994, 0.3333, 0.555], ["Si", 0.6663, 0.6662, 0.5555], ["Si", 0.8329, 0.9995, 0.5552], ["Si", 0.6669, 0.1667, 0.5549], ["Si", 0.834, 0.5004, 0.5551], ["Si", 0.0001, 0.8329, 0.5547], ["Si", 0.0003, 0.3334, 0.556], ["C", 0.1667, 0.5, 0.5413], ["C", 0.3333, 0.8333, 0.5413], ["C", 0.1667, 1.0, 0.5413], ["C", 0.3333, 0.3333, 0.5413], ["C", 0.5, 0.6667, 0.5413], ["C", 0.5, 0.1667, 0.5413], ["C", 0.6667, 0.5, 0.5413], ["C", 0.8333, 0.8333, 0.5413], ["C", 0.6667, 1.0, 0.5413], ["C", 0.8333, 0.3333, 0.5413], ["C", 0.0, 0.6667, 0.5413], ["C", 0.0, 0.1667, 0.5413], ["Si", 0.1667, 0.5, 0.499], ["Si", 0.3333, 0.8333, 0.499], ["Si", 0.1667, 1.0, 0.499], ["Si", 0.3333, 0.3333, 0.499], ["Si", 0.5, 0.6667, 0.499], ["Si", 0.5, 0.1667, 0.499], ["Si", 0.6667, 0.5, 0.499], ["Si", 0.8333, 0.8333, 0.499], ["Si", 0.6667, 1.0, 0.499], ["Si", 0.8333, 0.3333, 0.499], ["Si", 0.0, 0.6667, 0.499], ["Si", 0.0, 0.1667, 0.499], ["C", 0.1667, 0.6667, 0.485], ["C", 0.3333, 0.0, 0.485], ["C", 0.1667, 0.1667, 0.485], ["C", 0.3333, 0.5, 0.485], ["C", 0.5, 0.8333, 0.485], ["C", 0.5, 0.3333, 0.485], ["C", 0.6667, 0.6667, 0.485], ["C", 0.8333, 0.0, 0.485], ["C", 0.6667, 0.1667, 0.485], ["C", 0.8333, 0.5, 0.485], ["C", 0.0, 0.8333, 0.485], ["C", 0.0, 0.3333, 0.485], ["Si", 0.1667, 0.6667, 0.4429], ["Si", 0.3333, 0.0, 0.4429], ["Si", 0.1667, 0.1667, 0.4429], ["Si", 0.3333, 0.5, 0.4429], ["Si", 0.5, 0.8333, 0.4429], ["Si", 0.5, 0.3333, 0.4429], ["Si", 0.6667, 0.6667, 0.4429], ["Si", 0.8333, 0.0, 0.4429], ["Si", 0.6667, 0.1667, 0.4429], ["Si", 0.8333, 0.5, 0.4429], ["Si", 0.0, 0.8333, 0.4429], ["Si", 0.0, 0.3333, 0.4429], ["C", 1.0, 0.5, 0.429], ["C", 0.1667, 0.8333, 0.429], ["C", 0.0, 0.0, 0.429], ["C", 0.1667, 0.3333, 0.429], ["C", 0.3333, 0.6667, 0.429], ["C", 0.3333, 0.1667, 0.429], ["C", 0.5, 0.5, 0.429], ["C", 0.6667, 0.8333, 0.429], ["C", 0.5, 1.0, 0.429], ["C", 0.6667, 0.3333, 0.429], ["C", 0.8333, 0.6667, 0.429], ["C", 0.8333, 0.1667, 0.429], ["Si", 1.0, 0.5, 0.3867], ["Si", 0.1667, 0.8333, 0.3867], ["Si", 0.0, 0.0, 0.3867], ["Si", 0.1667, 0.3333, 0.3867], ["Si", 0.3333, 0.6667, 0.3867], ["Si", 0.3333, 0.1667, 0.3867], ["Si", 0.5, 0.5, 0.3867], ["Si", 0.6667, 0.8333, 0.3867], ["Si", 0.5, 1.0, 0.3867], ["Si", 0.6667, 0.3333, 0.3867], ["Si", 0.8333, 0.6667, 0.3867], ["Si", 0.8333, 0.1667, 0.3867], ["C", 0.1667, 0.6667, 0.3726], ["C", 0.3333, 0.0, 0.3726], ["C", 0.1667, 0.1667, 0.3726], ["C", 0.3333, 0.5, 0.3726], ["C", 0.5, 0.8333, 0.3726], ["C", 0.5, 0.3333, 0.3726], ["C", 0.6667, 0.6667, 0.3726], ["C", 0.8333, 0.0, 0.3726], ["C", 0.6667, 0.1667, 0.3726], ["C", 0.8333, 0.5, 0.3726], ["C", 0.0, 0.8333, 0.3726], ["C", 0.0, 0.3333, 0.3726], ["H", 0.1667, 0.6667, 0.3488], ["H", 0.3333, 0.0, 0.3488], ["H", 0.1667, 0.1667, 0.3488], ["H", 0.3333, 0.5, 0.3488], ["H", 0.5, 0.8333, 0.3488], ["H", 0.5, 0.3333, 0.3488], ["H", 0.6667, 0.6667, 0.3488], ["H", 0.8333, 0.0, 0.3488], ["H", 0.6667, 0.1667, 0.3488], ["H", 0.8333, 0.5, 0.3488], ["H", 0.0, 0.8333, 0.3488], ["H", 0.0, 0.3333, 0.3488], ["Si", 0.0048, 0.5037, 0.9992], ["Si", 0.1657, 0.8365, 0.9989], ["Si", 0.0014, 0.002, 0.0011], ["Si", 0.1744, 0.3388, 0.0006], ["Si", 0.3359, 0.6729, 0.9993], ["Si", 0.336, 0.1715, 0.9989], ["Si", 0.5029, 0.5066, 0.0012], ["Si", 0.667, 0.8402, 0.9997], ["Si", 0.499, 0.006, 0.999], ["Si", 0.6717, 0.3427, 0.0006], ["Si", 0.8328, 0.6707, 0.0], ["Si", 0.8399, 0.1732, 0.9996], ["C", 0.1683, 0.6713, 0.0132], ["C", 0.3336, 0.0042, 0.0129], ["C", 0.1694, 0.1682, 0.014], ["C", 0.3369, 0.507, 0.0144], ["C", 0.5016, 0.841, 0.0141], ["C", 0.5015, 0.3366, 0.0139], ["C", 0.6691, 0.6736, 0.0142], ["C", 0.8359, 0.005, 0.0137], ["C", 0.6696, 0.1717, 0.0124], ["C", 0.8378, 0.5063, 0.0141], ["C", 0.0001, 0.8355, 0.0142], ["C", 0.0046, 0.3374, 0.014], ["Si", 0.1669, 0.6674, 0.0556], ["Si", 0.3333, 0.0005, 0.0557], ["Si", 0.1674, 0.1667, 0.0562], ["Si", 0.3339, 0.5016, 0.0562], ["Si", 0.5, 0.8347, 0.056], ["Si", 0.4999, 0.3334, 0.0561], ["Si", 0.6671, 0.6681, 0.0562], ["Si", 0.8337, 0.0009, 0.0562], ["Si", 0.6671, 0.1672, 0.0557], ["Si", 0.8343, 0.5013, 0.0561], ["Si", 0.9999, 0.8334, 0.0563], ["Si", 0.0008, 0.3341, 0.056], ["C", 0.1667, 0.5, 0.0701], ["C", 0.3333, 0.8333, 0.0701], ["C", 0.1667, 1.0, 0.0701], ["C", 0.3333, 0.3333, 0.0701], ["C", 0.5, 0.6667, 0.0701], ["C", 0.5, 0.1667, 0.0701], ["C", 0.6667, 0.5, 0.0701], ["C", 0.8333, 0.8333, 0.0701], ["C", 0.6667, 1.0, 0.0701], ["C", 0.8333, 0.3333, 0.0701], ["C", 0.0, 0.6667, 0.0701], ["C", 0.0, 0.1667, 0.0701], ["Si", 0.1667, 0.5, 0.1123], ["Si", 0.3333, 0.8333, 0.1123], ["Si", 0.1667, 1.0, 0.1123], ["Si", 0.3333, 0.3333, 0.1123], ["Si", 0.5, 0.6667, 0.1123], ["Si", 0.5, 0.1667, 0.1123], ["Si", 0.6667, 0.5, 0.1123], ["Si", 0.8333, 0.8333, 0.1123], ["Si", 0.6667, 1.0, 0.1123], ["Si", 0.8333, 0.3333, 0.1123], ["Si", 0.0, 0.6667, 0.1123], ["Si", 0.0, 0.1667, 0.1123], ["C", 0.1667, 0.6667, 0.1264], ["C", 0.3333, 0.0, 0.1264], ["C", 0.1667, 0.1667, 0.1264], ["C", 0.3333, 0.5, 0.1264], ["C", 0.5, 0.8333, 0.1264], ["C", 0.5, 0.3333, 0.1264], ["C", 0.6667, 0.6667, 0.1264], ["C", 0.8333, 0.0, 0.1264], ["C", 0.6667, 0.1667, 0.1264], ["C", 0.8333, 0.5, 0.1264], ["C", 0.0, 0.8333, 0.1264], ["C", 0.0, 0.3333, 0.1264], ["Si", 0.1667, 0.6667, 0.1685], ["Si", 0.3333, 0.0, 0.1685], ["Si", 0.1667, 0.1667, 0.1685], ["Si", 0.3333, 0.5, 0.1685], ["Si", 0.5, 0.8333, 0.1685], ["Si", 0.5, 0.3333, 0.1685], ["Si", 0.6667, 0.6667, 0.1685], ["Si", 0.8333, 0.0, 0.1685], ["Si", 0.6667, 0.1667, 0.1685], ["Si", 0.8333, 0.5, 0.1685], ["Si", 0.0, 0.8333, 0.1685], ["Si", 0.0, 0.3333, 0.1685], ["C", 1.0, 0.5, 0.1824], ["C", 0.1667, 0.8333, 0.1824], ["C", 0.0, 0.0, 0.1824], ["C", 0.1667, 0.3333, 0.1824], ["C", 0.3333, 0.6667, 0.1824], ["C", 0.3333, 0.1667, 0.1824], ["C", 0.5, 0.5, 0.1824], ["C", 0.6667, 0.8333, 0.1824], ["C", 0.5, 1.0, 0.1824], ["C", 0.6667, 0.3333, 0.1824], ["C", 0.8333, 0.6667, 0.1824], ["C", 0.8333, 0.1667, 0.1824], ["Si", 1.0, 0.5, 0.2247], ["Si", 0.1667, 0.8333, 0.2247], ["Si", 0.0, 0.0, 0.2247], ["Si", 0.1667, 0.3333, 0.2247], ["Si", 0.3333, 0.6667, 0.2247], ["Si", 0.3333, 0.1667, 0.2247], ["Si", 0.5, 0.5, 0.2247], ["Si", 0.6667, 0.8333, 0.2247], ["Si", 0.5, 1.0, 0.2247], ["Si", 0.6667, 0.3333, 0.2247], ["Si", 0.8333, 0.6667, 0.2247], ["Si", 0.8333, 0.1667, 0.2247], ["C", 0.1667, 0.6667, 0.2388], ["C", 0.3333, 0.0, 0.2388], ["C", 0.1667, 0.1667, 0.2388], ["C", 0.3333, 0.5, 0.2388], ["C", 0.5, 0.8333, 0.2388], ["C", 0.5, 0.3333, 0.2388], ["C", 0.6667, 0.6667, 0.2388], ["C", 0.8333, 0.0, 0.2388], ["C", 0.6667, 0.1667, 0.2388], ["C", 0.8333, 0.5, 0.2388], ["C", 0.0, 0.8333, 0.2388], ["C", 0.0, 0.3333, 0.2388], ["H", 0.1667, 0.6667, 0.2626], ["H", 0.3333, 0.0, 0.2626], ["H", 0.1667, 0.1667, 0.2626], ["H", 0.3333, 0.5, 0.2626], ["H", 0.5, 0.8333, 0.2626], ["H", 0.5, 0.3333, 0.2626], ["H", 0.6667, 0.6667, 0.2626], ["H", 0.8333, 0.0, 0.2626], ["H", 0.6667, 0.1667, 0.2626], ["H", 0.8333, 0.5, 0.2626], ["H", 0.0, 0.8333, 0.2626], ["H", 0.0, 0.3333, 0.2626], ["O", 0.0937, 0.8984, 0.7478], ["O", 0.649, 0.9693, 0.7025], ["O", 0.068, 0.2193, 0.8001], ["Al", 0.9071, 0.1519, 0.7789], ["Al", 0.6943, 0.8279, 0.903], ["Al", 0.2602, 0.2712, 0.9367], ["O", 0.3942, 0.946, 0.7609], ["O", 0.2158, 0.3408, 0.7475], ["Al", 0.8547, 0.3639, 0.7331], ["O", 0.2798, 0.8074, 0.6981], ["O", 0.3707, 0.7258, 0.8006], ["O", 0.3036, 0.1622, 0.7793], ["Al", 0.0215, 0.9863, 0.7258], ["Al", 0.0114, 0.5331, 0.8272], ["O", 0.0098, 0.5062, 0.7153], ["O", 0.3496, 0.6923, 0.9635], ["O", 0.5081, 0.9865, 0.6483], ["Al", 0.6819, 0.4305, 0.8404], ["O", 0.6418, 0.427, 0.8015], ["O", 0.9913, 0.8254, 0.9072], ["O", 0.8373, 0.5294, 0.9096], ["O", 0.4685, 0.02, 0.902], ["O", 0.0453, 0.666, 0.8546], ["O", 0.5167, 0.5096, 0.9653], ["Al", 0.675, 0.9984, 0.6658], ["O", 0.9129, 0.0574, 0.7461], ["O", 0.8557, 0.9765, 0.9123], ["Al", 0.4259, 0.8058, 0.7659], ["Al", 0.7974, 0.4204, 0.7873], ["Al", 0.1569, 0.0142, 0.6638], ["O", 0.67, 0.3424, 0.6459], ["O", 0.9982, 0.9794, 0.6463], ["O", 0.7385, 0.5866, 0.6983], ["Zr", 0.6191, 0.4925, 0.9307], ["O", 0.1933, 0.3343, 0.9653], ["O", 0.8532, 0.1792, 0.9624], ["Al", 0.3359, 0.8512, 0.6625], ["Al", 0.6291, 0.4725, 0.7285], ["Al", 0.6274, 0.1683, 0.8848], ["O", 0.5358, 0.5316, 0.7538], ["O", 0.685, 0.3607, 0.964], ["O", 0.8387, 0.6721, 0.6476], ["Al", 0.0969, 0.2768, 0.838], ["Zr", 0.0541, 0.0438, 0.8853], ["Al", 0.6169, 0.6524, 0.854], ["O", 0.7094, 0.8474, 0.8626], ["O", 0.0903, 0.2041, 0.9186], ["O", 0.8471, 0.8712, 0.7059], ["O", 0.558, 0.2784, 0.9152], ["O", 0.3528, 0.4404, 0.8025], ["O", 0.1559, 0.084, 0.6984], ["O", 0.7592, 0.2956, 0.7005], ["O", 0.6601, 0.6516, 0.9021], ["Zr", 0.8191, 0.4621, 0.6751], ["Zr", 0.4075, 0.2842, 0.8769], ["O", 0.1498, 0.8678, 0.8004], ["O", 0.3379, 0.5042, 0.6988], ["Al", 0.2364, 0.2762, 0.7811], ["O", 0.612, 0.6785, 0.8126], ["O", 0.7937, 0.2328, 0.9032], ["O", 0.6834, 0.8333, 0.6507], ["O", 0.3194, 0.1592, 0.6475], ["Zr", 0.4579, 0.8595, 0.8691], ["Zr", 0.2144, 0.6046, 0.7025], ["O", 0.1808, 0.3273, 0.6491], ["Al", 0.3658, 0.5016, 0.7384], ["Zr", 0.3469, 0.3391, 0.6779], ["Al", 0.4976, 0.842, 0.9479], ["Al", 0.9953, 0.766, 0.7778], ["O", 0.3408, 0.1758, 0.9611], ["O", 0.4858, 0.0012, 0.961], ["O", 0.5783, 0.263, 0.8592], ["O", 0.4794, 0.3466, 0.7085], ["Al", 0.4128, 0.1009, 0.9304], ["Zr", 0.8385, 0.3732, 0.9345], ["O", 0.5177, 0.4582, 0.8509], ["O", 0.8394, 0.774, 0.7762], ["O", 0.7523, 0.4394, 0.7491], ["O", 0.6376, 0.046, 0.8566], ["Al", 0.54, 0.5099, 0.7938], ["O", 0.0472, 0.9204, 0.8529], ["O", 0.188, 0.8697, 0.6475], ["O", 0.9919, 0.991, 0.9633], ["O", 0.4933, 0.4824, 0.6484], ["O", 0.7888, 0.0045, 0.8048], ["O", 0.3217, 0.6873, 0.6494], ["O", 0.0011, 0.4907, 0.963], ["O", 0.6578, 0.8544, 0.9635], ["Al", 0.3335, 0.5808, 0.8224], ["O", 0.4041, 0.3992, 0.9132], ["O", 0.137, 0.4648, 0.8323], ["O", 0.8291, 0.3934, 0.8273], ["O", 0.8342, 0.68, 0.9628], ["O", 0.6195, 0.8459, 0.7588], ["Al", 0.72, 0.825, 0.7888], ["O", 0.971, 0.5907, 0.7905], ["Al", 0.774, 0.7452, 0.6755], ["Al", 0.7777, 0.0182, 0.8444], ["Al", 0.266, 0.9897, 0.7708], ["O", 0.5303, 0.8214, 0.9107], ["O", 0.3164, 0.8941, 0.852], ["Al", 0.915, 0.6735, 0.8814], ["O", 0.2159, 0.2355, 0.8578], ["O", 0.8567, 0.2852, 0.7686], ["O", 0.1492, 0.8444, 0.9627], ["O", 0.2657, 0.1096, 0.9073], ["O", 0.9963, 0.5104, 0.6491], ["O", 0.7771, 0.6163, 0.854], ["O", 0.4315, 0.6581, 0.8561], ["Al", 0.7406, 0.9306, 0.7282], ["Al", 0.1487, 0.849, 0.8389], ["O", 0.8129, 0.144, 0.6475], ["Al", 0.9923, 0.8266, 0.9462], ["Al", 0.937, 0.1028, 0.9408], ["O", 0.9483, 0.1406, 0.8576], ["O", 0.3318, 0.6501, 0.7414]]}, "structure_after_r2scan": {"lattice_angstrom": [[9.228, 5.328, 0.0], [-9.228, 5.328, 0.0], [0.0, 0.0, 44.822]], "sites_fractional": [["Si", 0.9987, 0.4985, 0.6128], ["Si", 0.1661, 0.8349, 0.61], ["Si", 0.998, 0.9972, 0.6102], ["Si", 0.1671, 0.3302, 0.6132], ["Si", 0.3307, 0.6647, 0.6125], ["Si", 0.3303, 0.1646, 0.6106], ["Si", 0.5001, 0.4987, 0.6117], ["Si", 0.6694, 0.8285, 0.6121], ["Si", 0.5032, 0.9988, 0.6105], ["Si", 0.6651, 0.332, 0.6103], ["Si", 0.8346, 0.6651, 0.6112], ["Si", 0.8313, 0.1622, 0.6121], ["C", 0.1653, 0.6662, 0.5981], ["C", 0.3359, 0.9998, 0.5974], ["C", 0.1652, 0.1648, 0.5968], ["C", 0.3329, 0.5, 0.5984], ["C", 0.5015, 0.8302, 0.5983], ["C", 0.4972, 0.3311, 0.5974], ["C", 0.6672, 0.6641, 0.5978], ["C", 0.8316, 0.9966, 0.5973], ["C", 0.6664, 0.1653, 0.5972], ["C", 0.8337, 0.4989, 0.5973], ["C", 0.9996, 0.8309, 0.5967], ["C", 0.9996, 0.3313, 0.5992], ["Si", 0.1659, 0.6661, 0.5555], ["Si", 0.3341, 0.0003, 0.555], ["Si", 0.1663, 0.1668, 0.5552], ["Si", 0.333, 0.5001, 0.5559], ["Si", 0.5006, 0.8324, 0.5556], ["Si", 0.499, 0.3328, 0.5552], ["Si", 0.6666, 0.6664, 0.5554], ["Si", 0.8329, 0.9993, 0.5553], ["Si", 0.6666, 0.1662, 0.5552], ["Si", 0.8338, 0.5001, 0.5553], ["Si", 0.9998, 0.8324, 0.5549], ["Si", 0.9999, 0.3328, 0.5562], ["C", 0.1667, 0.5, 0.5413], ["C", 0.3333, 0.8333, 0.5413], ["C", 0.1667, 1.0, 0.5413], ["C", 0.3333, 0.3333, 0.5413], ["C", 0.5, 0.6667, 0.5413], ["C", 0.5, 0.1667, 0.5413], ["C", 0.6667, 0.5, 0.5413], ["C", 0.8333, 0.8333, 0.5413], ["C", 0.6667, 1.0, 0.5413], ["C", 0.8333, 0.3333, 0.5413], ["C", 0.0, 0.6667, 0.5413], ["C", 0.0, 0.1667, 0.5413], ["Si", 0.1667, 0.5, 0.499], ["Si", 0.3333, 0.8333, 0.499], ["Si", 0.1667, 1.0, 0.499], ["Si", 0.3333, 0.3333, 0.499], ["Si", 0.5, 0.6667, 0.499], ["Si", 0.5, 0.1667, 0.499], ["Si", 0.6667, 0.5, 0.499], ["Si", 0.8333, 0.8333, 0.499], ["Si", 0.6667, 1.0, 0.499], ["Si", 0.8333, 0.3333, 0.499], ["Si", 0.0, 0.6667, 0.499], ["Si", 0.0, 0.1667, 0.499], ["C", 0.1667, 0.6667, 0.485], ["C", 0.3333, 0.0, 0.485], ["C", 0.1667, 0.1667, 0.485], ["C", 0.3333, 0.5, 0.485], ["C", 0.5, 0.8333, 0.485], ["C", 0.5, 0.3333, 0.485], ["C", 0.6667, 0.6667, 0.485], ["C", 0.8333, 0.0, 0.485], ["C", 0.6667, 0.1667, 0.485], ["C", 0.8333, 0.5, 0.485], ["C", 0.0, 0.8333, 0.485], ["C", 0.0, 0.3333, 0.485], ["Si", 0.1667, 0.6667, 0.4429], ["Si", 0.3333, 0.0, 0.4429], ["Si", 0.1667, 0.1667, 0.4429], ["Si", 0.3333, 0.5, 0.4429], ["Si", 0.5, 0.8333, 0.4429], ["Si", 0.5, 0.3333, 0.4429], ["Si", 0.6667, 0.6667, 0.4429], ["Si", 0.8333, 0.0, 0.4429], ["Si", 0.6667, 0.1667, 0.4429], ["Si", 0.8333, 0.5, 0.4429], ["Si", 0.0, 0.8333, 0.4429], ["Si", 0.0, 0.3333, 0.4429], ["C", 1.0, 0.5, 0.429], ["C", 0.1667, 0.8333, 0.429], ["C", 0.0, 0.0, 0.429], ["C", 0.1667, 0.3333, 0.429], ["C", 0.3333, 0.6667, 0.429], ["C", 0.3333, 0.1667, 0.429], ["C", 0.5, 0.5, 0.429], ["C", 0.6667, 0.8333, 0.429], ["C", 0.5, 1.0, 0.429], ["C", 0.6667, 0.3333, 0.429], ["C", 0.8333, 0.6667, 0.429], ["C", 0.8333, 0.1667, 0.429], ["Si", 1.0, 0.5, 0.3867], ["Si", 0.1667, 0.8333, 0.3867], ["Si", 0.0, 0.0, 0.3867], ["Si", 0.1667, 0.3333, 0.3867], ["Si", 0.3333, 0.6667, 0.3867], ["Si", 0.3333, 0.1667, 0.3867], ["Si", 0.5, 0.5, 0.3867], ["Si", 0.6667, 0.8333, 0.3867], ["Si", 0.5, 1.0, 0.3867], ["Si", 0.6667, 0.3333, 0.3867], ["Si", 0.8333, 0.6667, 0.3867], ["Si", 0.8333, 0.1667, 0.3867], ["C", 0.1667, 0.6667, 0.3726], ["C", 0.3333, 0.0, 0.3726], ["C", 0.1667, 0.1667, 0.3726], ["C", 0.3333, 0.5, 0.3726], ["C", 0.5, 0.8333, 0.3726], ["C", 0.5, 0.3333, 0.3726], ["C", 0.6667, 0.6667, 0.3726], ["C", 0.8333, 0.0, 0.3726], ["C", 0.6667, 0.1667, 0.3726], ["C", 0.8333, 0.5, 0.3726], ["C", 0.0, 0.8333, 0.3726], ["C", 0.0, 0.3333, 0.3726], ["H", 0.1667, 0.6667, 0.3488], ["H", 0.3333, 0.0, 0.3488], ["H", 0.1667, 0.1667, 0.3488], ["H", 0.3333, 0.5, 0.3488], ["H", 0.5, 0.8333, 0.3488], ["H", 0.5, 0.3333, 0.3488], ["H", 0.6667, 0.6667, 0.3488], ["H", 0.8333, 0.0, 0.3488], ["H", 0.6667, 0.1667, 0.3488], ["H", 0.8333, 0.5, 0.3488], ["H", 0.0, 0.8333, 0.3488], ["H", 0.0, 0.3333, 0.3488], ["Si", 0.0013, 0.4996, 0.9991], ["Si", 0.1642, 0.8341, 0.9989], ["Si", 0.9983, 0.9979, 0.0011], ["Si", 0.1721, 0.3351, 0.0], ["Si", 0.3332, 0.6693, 0.9995], ["Si", 0.3327, 0.1675, 0.9993], ["Si", 0.501, 0.5035, 0.0009], ["Si", 0.6647, 0.8376, 1.0], ["Si", 0.4966, 0.0022, 0.9996], ["Si", 0.6686, 0.3387, 0.0008], ["Si", 0.8306, 0.6668, 0.0001], ["Si", 0.8377, 0.1694, 0.0], ["C", 0.1657, 0.6681, 0.013], ["C", 0.3317, 0.0012, 0.0133], ["C", 0.1664, 0.1648, 0.0139], ["C", 0.3347, 0.5036, 0.0141], ["C", 0.4991, 0.8375, 0.0143], ["C", 0.4992, 0.3338, 0.0139], ["C", 0.667, 0.6709, 0.014], ["C", 0.8338, 0.0018, 0.014], ["C", 0.6676, 0.1686, 0.0125], ["C", 0.835, 0.5025, 0.0141], ["C", 0.9985, 0.8326, 0.0143], ["C", 0.0032, 0.3347, 0.0138], ["Si", 0.1662, 0.6668, 0.0555], ["Si", 0.3327, 0.9999, 0.0558], ["Si", 0.1666, 0.166, 0.0561], ["Si", 0.3335, 0.501, 0.056], ["Si", 0.4996, 0.834, 0.0561], ["Si", 0.4995, 0.333, 0.0561], ["Si", 0.6667, 0.6677, 0.0561], ["Si", 0.8334, 0.0003, 0.0562], ["Si", 0.6668, 0.1667, 0.0557], ["Si", 0.8339, 0.5007, 0.0561], ["Si", 0.9997, 0.8329, 0.0562], ["Si", 0.0008, 0.3337, 0.0559], ["C", 0.1667, 0.5, 0.0701], ["C", 0.3333, 0.8333, 0.0701], ["C", 0.1667, 1.0, 0.0701], ["C", 0.3333, 0.3333, 0.0701], ["C", 0.5, 0.6667, 0.0701], ["C", 0.5, 0.1667, 0.0701], ["C", 0.6667, 0.5, 0.0701], ["C", 0.8333, 0.8333, 0.0701], ["C", 0.6667, 1.0, 0.0701], ["C", 0.8333, 0.3333, 0.0701], ["C", 0.0, 0.6667, 0.0701], ["C", 0.0, 0.1667, 0.0701], ["Si", 0.1667, 0.5, 0.1123], ["Si", 0.3333, 0.8333, 0.1123], ["Si", 0.1667, 1.0, 0.1123], ["Si", 0.3333, 0.3333, 0.1123], ["Si", 0.5, 0.6667, 0.1123], ["Si", 0.5, 0.1667, 0.1123], ["Si", 0.6667, 0.5, 0.1123], ["Si", 0.8333, 0.8333, 0.1123], ["Si", 0.6667, 1.0, 0.1123], ["Si", 0.8333, 0.3333, 0.1123], ["Si", 0.0, 0.6667, 0.1123], ["Si", 0.0, 0.1667, 0.1123], ["C", 0.1667, 0.6667, 0.1264], ["C", 0.3333, 0.0, 0.1264], ["C", 0.1667, 0.1667, 0.1264], ["C", 0.3333, 0.5, 0.1264], ["C", 0.5, 0.8333, 0.1264], ["C", 0.5, 0.3333, 0.1264], ["C", 0.6667, 0.6667, 0.1264], ["C", 0.8333, 0.0, 0.1264], ["C", 0.6667, 0.1667, 0.1264], ["C", 0.8333, 0.5, 0.1264], ["C", 0.0, 0.8333, 0.1264], ["C", 0.0, 0.3333, 0.1264], ["Si", 0.1667, 0.6667, 0.1685], ["Si", 0.3333, 0.0, 0.1685], ["Si", 0.1667, 0.1667, 0.1685], ["Si", 0.3333, 0.5, 0.1685], ["Si", 0.5, 0.8333, 0.1685], ["Si", 0.5, 0.3333, 0.1685], ["Si", 0.6667, 0.6667, 0.1685], ["Si", 0.8333, 0.0, 0.1685], ["Si", 0.6667, 0.1667, 0.1685], ["Si", 0.8333, 0.5, 0.1685], ["Si", 0.0, 0.8333, 0.1685], ["Si", 0.0, 0.3333, 0.1685], ["C", 1.0, 0.5, 0.1824], ["C", 0.1667, 0.8333, 0.1824], ["C", 0.0, 0.0, 0.1824], ["C", 0.1667, 0.3333, 0.1824], ["C", 0.3333, 0.6667, 0.1824], ["C", 0.3333, 0.1667, 0.1824], ["C", 0.5, 0.5, 0.1824], ["C", 0.6667, 0.8333, 0.1824], ["C", 0.5, 1.0, 0.1824], ["C", 0.6667, 0.3333, 0.1824], ["C", 0.8333, 0.6667, 0.1824], ["C", 0.8333, 0.1667, 0.1824], ["Si", 1.0, 0.5, 0.2247], ["Si", 0.1667, 0.8333, 0.2247], ["Si", 0.0, 0.0, 0.2247], ["Si", 0.1667, 0.3333, 0.2247], ["Si", 0.3333, 0.6667, 0.2247], ["Si", 0.3333, 0.1667, 0.2247], ["Si", 0.5, 0.5, 0.2247], ["Si", 0.6667, 0.8333, 0.2247], ["Si", 0.5, 1.0, 0.2247], ["Si", 0.6667, 0.3333, 0.2247], ["Si", 0.8333, 0.6667, 0.2247], ["Si", 0.8333, 0.1667, 0.2247], ["C", 0.1667, 0.6667, 0.2388], ["C", 0.3333, 0.0, 0.2388], ["C", 0.1667, 0.1667, 0.2388], ["C", 0.3333, 0.5, 0.2388], ["C", 0.5, 0.8333, 0.2388], ["C", 0.5, 0.3333, 0.2388], ["C", 0.6667, 0.6667, 0.2388], ["C", 0.8333, 0.0, 0.2388], ["C", 0.6667, 0.1667, 0.2388], ["C", 0.8333, 0.5, 0.2388], ["C", 0.0, 0.8333, 0.2388], ["C", 0.0, 0.3333, 0.2388], ["H", 0.1667, 0.6667, 0.2626], ["H", 0.3333, 0.0, 0.2626], ["H", 0.1667, 0.1667, 0.2626], ["H", 0.3333, 0.5, 0.2626], ["H", 0.5, 0.8333, 0.2626], ["H", 0.5, 0.3333, 0.2626], ["H", 0.6667, 0.6667, 0.2626], ["H", 0.8333, 0.0, 0.2626], ["H", 0.6667, 0.1667, 0.2626], ["H", 0.8333, 0.5, 0.2626], ["H", 0.0, 0.8333, 0.2626], ["H", 0.0, 0.3333, 0.2626], ["O", 0.0697, 0.8634, 0.7488], ["O", 0.6359, 0.9516, 0.7026], ["O", 0.0474, 0.1939, 0.8005], ["Al", 0.8865, 0.1237, 0.7794], ["Al", 0.6801, 0.8034, 0.9029], ["Al", 0.2427, 0.2488, 0.9367], ["O", 0.3743, 0.9202, 0.7619], ["O", 0.1971, 0.3187, 0.7482], ["Al", 0.8407, 0.3422, 0.7333], ["O", 0.2676, 0.789, 0.6984], ["O", 0.3518, 0.6972, 0.8011], ["O", 0.2758, 0.1305, 0.7797], ["Al", 0.998, 0.9512, 0.7267], ["Al", 0.9929, 0.5066, 0.8278], ["O", 0.9959, 0.4864, 0.7152], ["O", 0.346, 0.6881, 0.9637], ["O", 0.503, 0.98, 0.6487], ["Al", 0.6632, 0.402, 0.8412], ["O", 0.6214, 0.3972, 0.8021], ["O", 0.9771, 0.8028, 0.9073], ["O", 0.8191, 0.5037, 0.9094], ["O", 0.4462, 0.9913, 0.9036], ["O", 0.0271, 0.6405, 0.8552], ["O", 0.5153, 0.5046, 0.965], ["Al", 0.6708, 0.9914, 0.6662], ["O", 0.8921, 0.0269, 0.747], ["O", 0.8403, 0.953, 0.9124], ["Al", 0.4056, 0.7799, 0.7667], ["Al", 0.7774, 0.3911, 0.7878], ["Al", 0.1498, 0.004, 0.6645], ["O", 0.6651, 0.3355, 0.6462], ["O", 0.9995, 0.9831, 0.646], ["O", 0.7206, 0.562, 0.6982], ["Zr", 0.6023, 0.4673, 0.9306], ["O", 0.1911, 0.3275, 0.9649], ["O", 0.8482, 0.1717, 0.9627], ["Al", 0.3318, 0.8421, 0.6635], ["Al", 0.6117, 0.4462, 0.7286], ["Al", 0.6079, 0.1424, 0.8871], ["O", 0.5161, 0.5028, 0.7542], ["O", 0.6778, 0.3511, 0.9638], ["O", 0.8351, 0.6667, 0.6481], ["Al", 0.0788, 0.2515, 0.8385], ["Zr", 0.0368, 0.021, 0.8857], ["Al", 0.6002, 0.6253, 0.8548], ["O", 0.6961, 0.8217, 0.8626], ["O", 0.0725, 0.1844, 0.9188], ["O", 0.8223, 0.8409, 0.7066], ["O", 0.5408, 0.25, 0.9156], ["O", 0.3338, 0.4115, 0.8034], ["O", 0.1332, 0.0444, 0.7004], ["O", 0.7468, 0.2776, 0.7003], ["O", 0.6445, 0.6269, 0.9015], ["Zr", 0.8142, 0.4483, 0.6757], ["Zr", 0.3896, 0.2559, 0.8774], ["O", 0.1295, 0.8381, 0.8012], ["O", 0.3303, 0.4901, 0.6995], ["Al", 0.215, 0.2496, 0.7814], ["O", 0.5906, 0.6493, 0.8132], ["O", 0.7753, 0.2051, 0.9052], ["O", 0.678, 0.8272, 0.6504], ["O", 0.3128, 0.154, 0.648], ["Zr", 0.4377, 0.8331, 0.8703], ["Zr", 0.2018, 0.5868, 0.7023], ["O", 0.1836, 0.3286, 0.6489], ["Al", 0.347, 0.4779, 0.7391], ["Zr", 0.3555, 0.3441, 0.6752], ["Al", 0.4933, 0.8367, 0.9479], ["Al", 0.9735, 0.7356, 0.7789], ["O", 0.3329, 0.1658, 0.9616], ["O", 0.4799, 0.9944, 0.9616], ["O", 0.5604, 0.2345, 0.8602], ["O", 0.4628, 0.3233, 0.7079], ["Al", 0.394, 0.0769, 0.932], ["Zr", 0.8299, 0.3553, 0.9352], ["O", 0.5007, 0.4307, 0.8519], ["O", 0.8181, 0.7451, 0.7775], ["O", 0.7358, 0.415, 0.7494], ["O", 0.6187, 0.0187, 0.8585], ["Al", 0.5208, 0.4814, 0.7943], ["O", 0.0317, 0.899, 0.8531], ["O", 0.1862, 0.864, 0.6478], ["O", 0.9836, 0.9812, 0.9633], ["O", 0.5048, 0.4961, 0.6483], ["O", 0.7669, 0.9775, 0.8053], ["O", 0.3209, 0.6821, 0.6491], ["O", 0.9925, 0.4833, 0.9629], ["O", 0.6555, 0.8551, 0.9638], ["Al", 0.3166, 0.5542, 0.8232], ["O", 0.3898, 0.3742, 0.9134], ["O", 0.1193, 0.4393, 0.8332], ["O", 0.8106, 0.3655, 0.8279], ["O", 0.8331, 0.6727, 0.9632], ["O", 0.5986, 0.8182, 0.7592], ["Al", 0.6986, 0.7969, 0.7895], ["O", 0.9509, 0.5614, 0.7911], ["Al", 0.7519, 0.72, 0.6755], ["Al", 0.7584, 0.9926, 0.8451], ["Al", 0.2427, 0.9596, 0.7712], ["O", 0.5199, 0.8014, 0.9112], ["O", 0.2985, 0.871, 0.8529], ["Al", 0.8968, 0.6488, 0.8818], ["O", 0.1984, 0.2107, 0.8584], ["O", 0.8384, 0.2587, 0.7686], ["O", 0.1494, 0.8439, 0.9625], ["O", 0.2462, 0.0866, 0.9089], ["O", 0.9928, 0.5038, 0.6495], ["O", 0.7604, 0.5894, 0.854], ["O", 0.4147, 0.6332, 0.8569], ["Al", 0.7199, 0.9048, 0.7286], ["Al", 0.1307, 0.8239, 0.8397], ["O", 0.8076, 0.138, 0.6478], ["Al", 0.9875, 0.8171, 0.9463], ["Al", 0.917, 0.0824, 0.9405], ["O", 0.9295, 0.1159, 0.8579], ["O", 0.3118, 0.6261, 0.7419]]}, "definitions": "The barrier for holes is the channel's valence edge less the insulator's, and that for electrons is the insulator's conduction edge less the channel's. By our own rule, the glass's valence edge passes over one filled level for every 20 anions, which in oxides usually puts it 0.2 to 0.7 eV under the highest, and with nitrogen can put it further. Its conduction edge passes over up to as many empty levels that are spread over fewer than ten atoms.", "notes_on_the_results": {"known_limit": "Against 12 measured cases on GaN and SiC, ten of this method's conduction edges were within about 0.8 eV, as often high as low. MgO's was about 3 eV too low, and that of an oxide of Al and Ti 1.5 eV too high. So a change in the barrier for electrons between insulators was no better than predicting none. "}, "run_times": ["r²SCAN and HSE06 on the channel's crystal (8 atoms): 8 s on 16 vCPUs (Intel Xeon).", "melt, quench and vibrations of the glass with PET-MAD, 6 runs (117 atoms): 1,742 to 2,036 s each on 4 vCPUs (AMD EPYC).", "r²SCAN relaxation of the glass in the DFT code, 6 runs (117 atoms): 76 to 155 s each on 16 vCPUs (AMD EPYC).", "levels of the glass in the DFT code, once with HSE06 and twice with dielectric-dependent PBE0, 6 runs (117 atoms): 183 to 351 s each on 16 vCPUs (AMD EPYC, Intel Xeon).", "melt and quench of the insulator on the channel with PET-MAD, 10 runs (284 atoms): 899 to 1,147 s each on 16 vCPUs (AMD EPYC, Intel Xeon).", "r²SCAN relaxation of the stack in the DFT code, 10 runs (380 atoms): 129 to 370 s each on 16 vCPUs (AMD EPYC, Intel Xeon)."]}